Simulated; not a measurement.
{"material": "amorphous SiO₂/largely crystalline HfO₂ with an oxide layer of Ce", "family": "dipole layers between amorphous silica and largely crystalline hafnia", "design": {"dopant": "Ce", "codopant": null, "share": 50}, "added_cations_1e14_per_cm2": {"Ce": 7.26}, "method": "Learned potentials made this structure. NEP89 quenched the two films, and PET-MAD relaxed them, and then, with every mass set to 25 u, melted the middle of the stack at 5000 K, held it at 3200 K for 4.5 ps, cooled it to 1400 K in 9 ps and then to 100 K, and relaxed it. r²SCAN at 500 eV (PAW, Γ point, dipole correction) then relaxed it for up to 12 steps, towards 0.12 eV/Å. Atoms tagged 0 stayed where the potentials put them, and those tagged 2 moved as one body. The undoped stacks' and crystalline oxides' values were calculated beforehand in the DFT code, with the same PAW files. A threshold shift is the vacuum step of a blank, which is the same stack with a layer of HfO₂, less this stack's.", "check_against_measurements": "This method missed its check: for six elements, differences between mean shifts were 0.32 V off, where 0.25 was allowed and predicting no change gives 0.44. That supports a large change's direction, and not its size. The other quantities are unchecked. No measured shift was compared for Ce.", "limits": "There is no silicon channel, gate metal or fixed charge, and the layer was put at the interface by hand. The potentials have no explicit long-range electrostatics. PET-MAD's energies favour large dipoles more than r²SCAN's do, so it probably exaggerates differences between layers. The slab's free faces can set its gap. The melt's height is fixed by an assumed volume for each oxide, which the added thickness mostly repeats.", "note": "This is one small glass. Its step scatters from glass to glass by 0.6 to 1.2 V, depending on the layer, so only the mean of many is a prediction. A state's shares are as the DFT code divides it among the atoms, and another division would give other shares.", "zero_of_the_shifts": "The blank only adds HfO₂ to HfO₂, which should shift nothing, yet its vacuum step lies 0.26 ± 0.05 V from that of the stack with no layer, for an unknown cause. So the zero of these shifts is unsure by about that much, and those from the blank were mostly more negative than the measured ones.", "threshold_shift_of_all_cells_V": {"mean": -0.481, "standard_error": 0.057, "cells": 124, "mean_from_the_stack_with_no_layer": -0.22}, "r2SCAN": {"vacuum_step_hafnia_less_silica_eV": -1.462, "slab_gap_eV": 1.709, "highest_filled_state_shares": {"O": 0.95, "Si": 0.0, "Hf": 0.05, "Ce": 0.0}, "lowest_empty_state_shares": {"O": 0.05, "Si": 0.0, "Hf": 0.0, "Ce": 0.95}, "threshold_shift_V": -0.443, "largest_force_left_eV_per_angstrom": 1.043, "dopants": {"Ce": {"effective_coordination_number": 4.86, "oxygen_bond_angstrom": 2.211, "share_of_its_oxygens_on_Si": 0.4, "share_of_its_oxygens_on_Hf": 0.53}}, "Si_O_Si_bridges": 39, "oxygens_on_one_Si": 18, "O_O_bonds": 0}, "structure_from_the_learned_potentials": {"cell_angstrom": [10.5, 10.5, 30.0], "elements": "O O O O O Si O Si O O O O Si O Si O Si O Si O O O O Si O Si Si Si O Si O O O Si O Si Si O Si Si O O Si O O Si O Si O O O O O O O Si Si O O O O Si O O O O O O Si O O Si O Hf O O O O Hf Hf O O Hf O O Hf O O Hf O Hf O O O O O Hf O Hf O O O O O O O Hf O O O Hf Hf Hf O O Hf O Hf Hf O O O Hf Hf Hf O O O O O O Hf Hf Hf O O Hf O O O O O O Hf O O Ce Ce O O O O O O O O O O Ce Ce O Ce O O O Ce Ce Ce", "tags": "000101110101011001100000000101101110000000101101110011000101111110111101122221211211221121212222121122221221211221121212221111222112111211111212111111111111111111111111", "positions_angstrom": [[1.98, 3.914, 8.206], [7.871, 2.614, 8.324], [5.545, 5.747, 6.828], [9.368, 9.297, 18.334], [4.013, 0.08, 6.248], [9.43, 1.0, 12.019], [5.091, 4.229, 11.416], [8.237, 4.813, 11.871], [9.98, 6.447, 5.446], [3.607, 2.336, 13.945], [4.756, 4.007, 8.596], [3.611, 0.722, 17.123], [0.583, 4.335, 8.936], [6.85, 10.06, 9.979], [6.628, 7.455, 12.066], [0.914, 9.46, 9.185], [7.845, 2.907, 6.709], [1.526, 2.585, 18.203], [3.058, 1.018, 10.046], [8.814, 4.104, 6.188], [8.344, 1.584, 5.873], [6.611, 7.559, 8.505], [1.002, 4.284, 5.792], [5.262, 9.753, 6.864], [1.362, 9.98, 6.672], [8.335, 0.04, 6.396], [10.143, 5.045, 6.287], [0.943, 9.703, 10.788], [5.351, 8.254, 6.24], [10.076, 9.183, 16.853], [5.608, 7.996, 10.815], [2.798, 0.661, 8.499], [7.59, 3.836, 12.964], [5.868, 0.635, 10.737], [0.892, 5.136, 10.291], [9.176, 7.733, 6.085], [5.084, 4.227, 7.026], [10.095, 8.07, 7.381], [2.203, 3.553, 6.618], [0.196, 9.522, 7.737], [6.27, 3.27, 6.458], [4.989, 9.603, 8.451], [2.573, 3.43, 14.571], [9.394, 0.018, 7.651], [8.615, 1.589, 10.734], [4.796, 3.357, 10.113], [2.123, 1.965, 6.313], [0.692, 6.492, 15.754], [1.614, 8.422, 11.496], [5.908, 2.109, 10.121], [6.756, 10.362, 6.735], [8.835, 9.25, 5.467], [8.891, 9.764, 15.892], [5.617, 7.2, 13.268], [10.26, 2.956, 9.108], [2.582, 0.539, 6.9], [6.294, 7.138, 6.958], [4.298, 0.118, 10.667], [7.734, 7.048, 6.277], [1.678, 4.195, 13.405], [8.36, 4.175, 10.397], [7.186, 10.057, 13.176], [10.136, 7.654, 16.268], [7.535, 6.24, 11.596], [10.055, 10.101, 11.494], [10.331, 5.324, 7.889], [3.37, 2.569, 10.277], [3.602, 4.41, 15.357], [8.746, 2.793, 9.659], [6.095, 0.44, 12.331], [3.7, 4.014, 6.21], [6.024, 8.769, 9.412], [0.997, 9.923, 16.882], [1.691, 7.389, 23.026], [5.188, 0.706, 24.554], [10.44, 1.02, 22.727], [5.187, 3.513, 24.492], [10.439, 7.002, 19.089], [8.692, 2.139, 23.021], [0.022, 3.274, 16.979], [5.55, 9.986, 19.872], [1.688, 0.706, 24.549], [5.174, 1.058, 18.603], [7.216, 7.653, 18.734], [5.192, 8.766, 24.5], [5.192, 7.39, 23.03], [10.453, 5.019, 15.636], [8.955, 2.266, 20.781], [3.442, 10.055, 24.125], [1.712, 7.922, 20.849], [10.442, 10.057, 24.123], [3.022, 8.378, 18.744], [3.44, 1.021, 22.734], [8.691, 5.954, 24.551], [5.186, 5.953, 24.554], [6.945, 8.798, 22.549], [1.87, 0.616, 18.236], [10.44, 6.273, 22.732], [10.235, 3.631, 13.93], [5.121, 7.697, 20.936], [1.689, 5.953, 24.547], [3.44, 6.273, 22.731], [1.687, 3.514, 24.486], [6.94, 6.274, 22.738], [3.673, 5.409, 18.898], [3.434, 3.543, 22.536], [10.438, 4.802, 24.116], [8.676, 4.783, 20.725], [10.44, 8.794, 22.546], [1.556, 5.055, 20.253], [10.486, 3.862, 20.469], [3.436, 4.803, 24.118], [5.189, 2.139, 23.025], [4.597, 2.994, 18.268], [9.826, 4.328, 18.525], [6.942, 10.056, 24.13], [5.266, 2.51, 20.834], [1.689, 2.138, 23.018], [9.044, 0.794, 19.354], [1.694, 8.764, 24.495], [8.689, 3.515, 24.49], [10.435, 3.544, 22.533], [2.007, 6.648, 18.914], [6.899, 8.61, 20.426], [10.284, 8.64, 20.315], [1.541, 2.498, 20.922], [6.938, 3.547, 22.539], [6.941, 1.024, 22.74], [8.692, 8.766, 24.503], [6.541, 9.825, 14.618], [1.181, 6.884, 14.254], [6.939, 4.804, 24.123], [7.099, 3.354, 20.336], [3.665, 9.097, 20.417], [6.15, 0.27, 17.015], [8.695, 0.707, 24.551], [8.493, 6.025, 19.052], [9.585, 1.554, 17.55], [8.049, 6.036, 17.024], [3.528, 9.573, 14.113], [1.77, 6.323, 16.96], [3.449, 8.797, 22.544], [8.644, 7.423, 20.886], [8.692, 7.392, 23.031], [6.73, 4.787, 19.049], [8.476, 9.924, 20.636], [5.027, 4.989, 17.202], [1.216, 6.142, 12.159], [3.317, 0.546, 19.686], [7.614, 8.702, 12.411], [8.459, 0.558, 13.275], [10.354, 2.128, 12.649], [1.836, 0.546, 10.967], [6.206, 4.952, 15.319], [1.302, 2.762, 15.362], [7.172, 1.758, 18.996], [3.253, 6.419, 12.253], [0.51, 0.052, 19.745], [5.472, 4.064, 13.688], [4.539, 0.617, 15.176], [9.137, 2.851, 15.411], [7.155, 7.69, 16.404], [9.684, 5.117, 12.6], [5.288, 7.086, 16.8], [6.123, 2.122, 14.957], [3.741, 8.382, 12.521], [7.847, 1.157, 15.893], [3.263, 3.501, 20.066]]}, "structure_after_r2SCAN": {"cell_angstrom": [10.5, 10.5, 30.0], "elements": "O O O O O Si O Si O O O O Si O Si O Si O Si O O O O Si O Si Si Si O Si O O O Si O Si Si O Si Si O O Si O O Si O Si O O O O O O O Si Si O O O O Si O O O O O O Si O O Si O Hf O O O O Hf Hf O O Hf O O Hf O O Hf O Hf O O O O O Hf O Hf O O O O O O O Hf O O O Hf Hf Hf O O Hf O Hf Hf O O O Hf Hf Hf O O O O O O Hf Hf Hf O O Hf O O O O O O Hf O O Ce Ce O O O O O O O O O O Ce Ce O Ce O O O Ce Ce Ce", "tags": "000101110101011001100000000101101110000000101101110011000101111110111101122221211211221121212222121122221221211221121212221111222112111211111212111111111111111111111111", "positions_angstrom": [[1.98, 3.914, 8.206], [7.871, 2.614, 8.324], [5.545, 5.747, 6.828], [9.118, 9.734, 18.097], [4.013, 0.08, 6.248], [9.389, 1.055, 12.039], [5.201, 4.278, 11.361], [8.196, 5.03, 11.706], [9.98, 6.447, 5.446], [3.486, 2.785, 13.896], [4.756, 4.007, 8.596], [3.321, 1.339, 16.92], [0.583, 4.335, 8.936], [6.817, 10.029, 10.005], [6.456, 7.476, 11.985], [0.914, 9.46, 9.185], [7.845, 2.907, 6.709], [1.423, 3.395, 18.061], [3.051, 1.102, 10.022], [8.814, 4.104, 6.188], [8.344, 1.584, 5.873], [6.611, 7.559, 8.505], [1.002, 4.284, 5.792], [5.262, 9.753, 6.864], [1.362, 9.98, 6.672], [8.335, 0.04, 6.396], [10.143, 5.045, 6.287], [1.006, 9.806, 10.798], [5.351, 8.254, 6.24], [9.916, 9.686, 16.644], [5.426, 8.029, 10.814], [2.798, 0.661, 8.499], [7.744, 4.138, 12.974], [5.818, 0.649, 10.675], [0.922, 5.154, 10.245], [9.176, 7.733, 6.085], [5.084, 4.227, 7.026], [10.095, 8.07, 7.381], [2.203, 3.553, 6.618], [0.196, 9.522, 7.737], [6.27, 3.27, 6.458], [4.989, 9.603, 8.451], [2.42, 3.93, 14.378], [9.394, 0.018, 7.651], [8.608, 1.612, 10.72], [4.835, 3.369, 10.091], [2.123, 1.965, 6.313], [0.623, 6.952, 15.587], [1.741, 8.584, 11.553], [5.929, 2.126, 10.06], [6.756, 10.362, 6.735], [8.835, 9.25, 5.467], [8.685, 10.303, 15.75], [5.658, 6.908, 13.251], [10.26, 2.956, 9.108], [2.582, 0.539, 6.9], [6.294, 7.138, 6.958], [4.262, 0.194, 10.604], [7.734, 7.048, 6.277], [1.451, 4.495, 13.162], [8.348, 4.218, 10.335], [7.028, 10.159, 13.142], [10.193, 8.244, 15.95], [7.399, 6.372, 11.341], [10.113, 10.177, 11.557], [10.331, 5.324, 7.889], [3.385, 2.648, 10.293], [3.433, 5.063, 14.977], [8.742, 2.808, 9.646], [6.015, 0.569, 12.276], [3.7, 4.014, 6.21], [5.966, 8.745, 9.432], [0.784, 10.512, 16.729], [1.368, 8.011, 22.815], [4.865, 1.328, 24.343], [10.117, 1.641, 22.516], [4.864, 4.135, 24.28], [10.189, 7.55, 18.922], [8.368, 2.761, 22.81], [-0.096, 3.993, 16.82], [5.244, 10.617, 19.685], [1.365, 1.328, 24.338], [4.863, 1.629, 18.375], [6.728, 8.183, 18.59], [4.869, 9.388, 24.289], [4.869, 8.012, 22.819], [10.255, 5.575, 15.312], [8.639, 2.88, 20.568], [3.118, 10.677, 23.914], [1.431, 8.546, 20.626], [10.119, 10.679, 23.912], [2.867, 8.832, 18.556], [3.117, 1.642, 22.522], [8.368, 6.576, 24.34], [4.863, 6.574, 24.342], [6.622, 9.42, 22.337], [1.497, 1.358, 18.016], [10.117, 6.894, 22.52], [10.002, 3.971, 13.731], [4.796, 8.327, 20.748], [1.366, 6.575, 24.336], [3.117, 6.895, 22.52], [1.364, 4.135, 24.275], [6.617, 6.896, 22.527], [3.428, 5.944, 18.805], [3.111, 4.165, 22.325], [10.115, 5.424, 23.905], [8.345, 5.387, 20.508], [10.117, 9.415, 22.334], [1.281, 5.672, 20.184], [10.191, 4.511, 20.288], [3.113, 5.425, 23.906], [4.866, 2.761, 22.813], [4.373, 3.568, 18.066], [9.543, 4.96, 18.33], [6.619, 10.678, 23.918], [5.002, 3.088, 20.597], [1.366, 2.76, 22.807], [8.812, 1.427, 19.188], [1.371, 9.386, 24.284], [8.366, 4.137, 24.279], [10.112, 4.166, 22.322], [1.753, 7.184, 18.826], [6.567, 9.23, 20.254], [9.985, 9.219, 20.089], [1.187, 3.085, 20.698], [6.615, 4.169, 22.327], [6.618, 1.646, 22.529], [8.369, 9.387, 24.292], [6.249, 9.961, 14.532], [1.486, 7.28, 14.222], [6.616, 5.426, 23.911], [6.812, 3.945, 20.062], [3.336, 9.706, 20.202], [5.888, 0.7, 16.83], [8.372, 1.329, 24.34], [8.189, 6.655, 18.836], [9.687, 2.147, 17.494], [7.913, 6.905, 16.824], [3.281, 9.777, 14.364], [1.519, 6.592, 16.904], [3.126, 9.419, 22.333], [8.32, 8.036, 20.646], [8.369, 8.014, 22.82], [6.488, 5.359, 18.748], [8.183, 10.522, 20.368], [4.748, 5.546, 17.007], [1.184, 6.377, 11.879], [2.986, 1.155, 19.427], [7.378, 8.725, 12.484], [8.356, 0.58, 13.226], [10.179, 2.281, 12.717], [1.778, 0.717, 10.909], [6.057, 4.788, 15.504], [1.198, 3.323, 15.282], [6.96, 2.342, 18.653], [3.219, 6.395, 12.216], [0.236, 0.61, 19.537], [5.454, 4.355, 13.606], [4.312, 0.985, 15.021], [9.007, 3.344, 15.359], [6.851, 8.528, 16.377], [9.644, 5.501, 12.336], [5.018, 7.542, 16.134], [6.076, 2.275, 14.604], [3.523, 8.02, 13.461], [7.666, 1.738, 15.843], [2.976, 4.067, 19.882]]}, "run_times": ["melt and quench of 2 cells with the learned potential PET-MAD, 64 runs (168 atoms): 2,114 to 5,692 s each on 4 vCPUs (AMD EPYC, Intel Xeon).", "r²SCAN relaxation, 128 runs (168 atoms): 595 to 18,327 s each on 16 vCPUs (AMD EPYC, Intel Xeon).", "HSE06 single point, 4 runs (168 atoms): 548 to 1,435 s each on 16 vCPUs (AMD EPYC, Intel Xeon)."]}